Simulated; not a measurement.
{"formula": "ZnBeTe2", "space_group": "Pmc2_1", "property": "Raman spectrum", "method": {"name": "harmonic modes at Γ, from force constants by displacements in r²SCAN+rVV10, and Born charges and Raman tensors by perturbation theory in r²SCAN, with Placzek's formula for a powder's areas at 532 nm and 300 K, off resonance", "program": "The DFT code, with our own scripts for the modes, their symmetries and their areas", "known_error": "In our tests on 40 insulators, half of 110 measured Raman lines were met within 1.4%, and nine in ten within 7%; the line of largest area was the one that is measured strongest in 8 of 10 crystals (whose spectra we took from memory), and no efficiency was set against a measured one."}, "notes": ["Strongest means of largest area. Widths aren't calculated, and a narrow line may stand taller.", "Only a few kinds of bond are examined in naming a mode's motion, so it may also stretch others.", "Stability away from Γ wasn't calculated.", "The values leave out spin–orbit coupling.", "The remaining notes are on the crystal's structure and ground state.", "The gap in r²SCAN+rVV10 is typically 20 to 30% too narrow, by our tests.", "With spin–orbit coupling a gap in r²SCAN+rVV10 is usually too narrow, so it needn't be nearer the real one than the gap without."], "caution": "Some of these results are doubtful; see the notes after them.", "values": {"lines_allowed_by_symmetry": 21, "strongest_line_cm-1": 144, "strongest_line_percent_of_area": 34, "strongest_line_efficiency_1e-9_per_cm_per_sr": 410, "total_efficiency_1e-9_per_cm_per_sr": 1200, "lines": [{"frequency_cm-1": 48, "symmetry": "A2", "area_percent_of_strongest": null, "kinetic_energy_and_motion": "Te 61%, Zn 39%"}, {"frequency_cm-1": 53, "symmetry": "A1", "area_percent_of_strongest": 3, "kinetic_energy_and_motion": "Te 72%, Zn 26%"}, {"frequency_cm-1": 60, "symmetry": "A2", "area_percent_of_strongest": 52, "kinetic_energy_and_motion": "Te 95%"}, {"frequency_cm-1": 74, "symmetry": "B1", "area_percent_of_strongest": 17, "kinetic_energy_and_motion": "Te 76%, Zn 21%"}, {"frequency_cm-1": 79, "symmetry": "B2", "area_percent_of_strongest": 2, "kinetic_energy_and_motion": "Te 70%, Zn 28%"}, {"frequency_cm-1": 102, "symmetry": "A1", "area_percent_of_strongest": 61, "kinetic_energy_and_motion": "Te 73%, Zn 23%"}, {"frequency_cm-1": 130, "symmetry": "B2", "area_percent_of_strongest": 1, "kinetic_energy_and_motion": "Te 86%"}, {"frequency_cm-1": 144, "symmetry": "A1", "area_percent_of_strongest": 100, "kinetic_energy_and_motion": "Te 98%"}, {"frequency_cm-1": 152, "symmetry": "B2", "area_percent_of_strongest": "<1", "kinetic_energy_and_motion": "Te 97%"}, {"frequency_cm-1": 183, "symmetry": "A1", "area_percent_of_strongest": 1, "kinetic_energy_and_motion": "Zn 68%, Te 32%"}, {"frequency_cm-1": 184, "symmetry": "B1", "area_percent_of_strongest": "<1", "kinetic_energy_and_motion": "Zn 59%, Te 41%"}, {"frequency_cm-1": 185, "symmetry": "A2", "area_percent_of_strongest": "<1", "kinetic_energy_and_motion": "Zn 61%, Te 39%"}, {"frequency_cm-1": 188, "symmetry": "B2", "area_percent_of_strongest": 1, "kinetic_energy_and_motion": "Zn 68%, Te 32%"}, {"frequency_cm-1": 190, "symmetry": "A1", "area_percent_of_strongest": 4, "kinetic_energy_and_motion": "Zn 60%, Te 40%"}, {"frequency_cm-1": 193, "symmetry": "B2", "area_percent_of_strongest": "<1", "kinetic_energy_and_motion": "Zn 67%, Te 33%"}, {"frequency_cm-1": 404, "symmetry": "B1", "area_percent_of_strongest": 2, "kinetic_energy_and_motion": "Be 94%; stretches Be–Te"}, {"frequency_cm-1": 410, "symmetry": "A2", "area_percent_of_strongest": 10, "kinetic_energy_and_motion": "Be 95%; stretches Be–Te"}, {"frequency_cm-1": 428, "symmetry": "A1", "area_percent_of_strongest": 12, "kinetic_energy_and_motion": "Be 95%; stretches Be–Te"}, {"frequency_cm-1": 446, "symmetry": "A1", "area_percent_of_strongest": 16, "kinetic_energy_and_motion": "Be 97%; stretches Be–Te"}, {"frequency_cm-1": 454, "symmetry": "B2", "area_percent_of_strongest": 1, "kinetic_energy_and_motion": "Be 98%; stretches Be–Te"}, {"frequency_cm-1": 470, "symmetry": "B2", "area_percent_of_strongest": 7, "kinetic_energy_and_motion": "Be 97%; stretches Be–Te"}], "optical_modes_by_where_symmetry_allows_them": {"Raman": "4A2", "Raman and infrared": "7A1 + 3B1 + 7B2"}, "mean_electronic_permittivity": 7.28}, "structure": {"cell": {"a": 4.118, "b": 7.172, "c": 6.815}, "sites": [["Zn", "2a", 0, 0.1702, 0], ["Be", "2b", 0.5, 0.3381, 0.4963], ["Te", "2a", 0, 0.1796, 0.385], ["Te", "2b", 0.5, 0.3486, 0.8568]], "relaxed_in": "r²SCAN+rVV10", "starting_structure": "a calculated one from the Alexandria database"}, "ground_state": {"method": "r²SCAN+rVV10", "program": "dft", "energy_above_hull_meV_per_atom": 18, "magnetic_order": "none"}, "notes_on_the_results": {"notes": ["Its lines under 50 cm⁻¹ aren't counted among the strongest, in the shares or in the efficiencies. They lie close to the laser's own line, and their areas go nearly as the inverse square of an unsure frequency. As calculated, and in percent of the strongest line above 50 cm⁻¹, the area is 21 at 48 cm⁻¹.", "In the vibration at 144 cm⁻¹, with the largest move of an atom taken as 0.1 Å, the first-order changes of length include +0.04 to +0.06 Å for Be–Te (2.44 to 2.47 Å long, and changing most at 2.44) and −0.09 to −0.05 Å for Zn–Te (2.61 to 2.63 Å long).", "For the three strongest lines above 50 cm⁻¹, the sites with at least 15% of the kinetic energy are: Te1 (53%) and Te2 (45%) in the A1 line at 144 cm⁻¹; Te2 (60%) and Zn (23%) in the A1 line at 102 cm⁻¹; Te1 (95%) in the A2 line at 60 cm⁻¹. An element's sites are numbered in the structure's order.", "With a least direct gap of only 2.31 eV in r²SCAN+rVV10, the Raman strengths are rough, and in our test a gap of 1.2 eV gave ZnO the wrong strongest line. They grow fast as a gap narrows, so any error in the gap shows in them, and a laser of 2.33 eV that is near the real gap, or above it, gives other strengths, by resonance.", "Polar modes are given at their transverse frequencies, with only the Raman area that is scattered within about 15 cm⁻¹ of those. Their longitudinal and oblique waves scatter at other frequencies, up to 485 cm⁻¹, and are left out of the lines, the total and the shares."]}, "run_times": {"this_property": ["r²SCAN+rVV10 finite-difference Γ-point phonons with their ground state (8 atoms, 72 k-points): 88 s on 16 vCPUs (Intel Xeon).", "r²SCAN DFPT permittivity and Born charges with their ground state (8 atoms, 72 k-points, further k-points of its own for the field's response): 32 s on 16 vCPUs (AMD EPYC).", "r²SCAN DFPT Raman tensors and χ⁽²⁾ with their ground state (8 atoms, 96 k-points, 360-point k-mesh for the density and further k-points of its own for the field's response): 4.0 min on 16 vCPUs (Intel Xeon).", "Together these used 97 vCPU-minutes."]}}